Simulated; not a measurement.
{"formula": "PbV2Cl6", "space_group": "P-31m", "property": "relaxed structure and formation energy", "method": {"name": "r²SCAN+U+rVV10 (U = 1 eV on V)", "program": "dft", "known_error": "On oxides and halides with a U in our tests, it missed measured formation enthalpies by 0.03 eV per atom and volumes by 2% on average. Its competing phases and elements may have used any of our builds. Put on one zero, their energies agreed within 0.13 meV per atom in nine of ten, but about one magnetic run in fifty ended in another state."}, "notes": ["A learned potential took the relaxation's first steps, and DFT finished it. No distortion of lower symmetry was looked for, except any that an order of spins or orbitals brings, so the crystal may be unstable against one.", "The values with spin–orbit coupling rest on a further run, with no atom moved and the spins started along c. All the others leave it out. In our tests on four compounds of Pb, formation energies lay 0.12 eV per atom below measured enthalpies on average without the coupling, and 0.03 below with it.", "The hull is built from a list of measured and predicted phases of these elements, in the same method. Most of those were relaxed by a learned potential and then loosely by DFT, which in a few left the potential's cell as it was.", "The energies of the metals with a U, and of O₂, F₂ and Cl₂, each have a shift that is fitted to measured formation enthalpies.", "The formation energy is relative to fcc Pb, V's fitted energy and Cl₂'s fitted energy.", "Our list of phases has no other structure of this formula, so none was compared.", "Its gap is called direct or indirect in the zone of the magnetic cell, which is twice as large as the crystal's primitive cell and folds its bands.", "In our tests on five chlorides and bromides, the gap in r²SCAN with a U was up to 1.5 eV too narrow.", "With spin–orbit coupling a gap in r²SCAN+U+rVV10 is usually too narrow, so it needn't be nearer the real one than the gap without.", "r²SCAN+U+rVV10 can choose the wrong magnetic order, or give one to a crystal that really has none."], "structure": {"cell": {"a": 6.419, "c": 6.209}, "sites": [["Pb", "1a", 0, 0, 0], ["V", "2d", "1/3", "2/3", 0.5], ["Cl", "6k", 0.365, 0, 0.2714]], "relaxed_in": "r²SCAN+U+rVV10 (U = 1 eV on V)", "before_relaxation": {"source": "a calculated one from the Alexandria database", "space_group": "P-31m", "cell": {"a": 6.468, "c": 6.264}, "sites": [["Pb", "1a", 0, 0, 0], ["V", "2d", "1/3", "2/3", 0.5], ["Cl", "6k", 0.3685, 0, 0.2775]]}}, "values": {"formation_energy_eV_per_atom": -1.512, "energy_above_hull_meV_per_atom": 33, "band_gap_eV": 2.61, "gap_is_direct": false, "least_direct_gap_eV": 2.67, "density_g_per_cm3": 3.91, "volume_Å3_per_atom": 24.62, "magnetic_order": "antiferromagnetic", "kind_of_order_is_decided_in_this_method": true, "net_moment_μB_per_formula_unit": 0.0, "formation_energy_with_spin_orbit_eV_per_atom": -1.477, "band_gap_with_spin_orbit_eV": 1.94, "dimensions_of_bonding": 3, "is_polar": false, "nearest_neighbours_Å": {"V–Cl": 2.49, "Pb–Cl": 2.89}, "neighbours": {"Pb": "6 Cl at 2.89 Å [PbCl₆ octahedron]", "V": "6 Cl at 2.49 Å [VCl₆ octahedron, angles 84 to 95°]", "Cl": "2 V at 2.49 Å (96° apart) and 1 Pb at 2.89 Å"}, "shortest_distances_of_other_pairs_Å": {"V–V": 3.71}, "lowest_mixture_of_other_formulas": [{"formula": "VCl2", "space_group": "P-3m1", "share_of_atoms": 0.667, "formation_energy_eV_per_atom": -1.623, "structure_is_from": "the Materials Project"}, {"formula": "PbCl2", "space_group": "Pnma", "share_of_atoms": 0.333, "formation_energy_eV_per_atom": -1.389, "structure_is_from": "the Materials Project"}], "energy_above_that_mixture_meV_per_atom": 33}, "notes_on_the_results": {"notes": ["Through its 6 Cl, Pb shares corners with 12 V. Through its 6 Cl, V shares edges with 3 V, and corners with 6 Pb.", "Occupations of the d shells' natural orbitals, out of 1 for each spin, with U = 1 eV on V: V, majority 0.99, 0.98 × 2, 0.16 × 2 and minority 0.13 × 2, 0.03 × 3."]}, "run_times": {"relaxation_and_ground_state": ["The learned potential PET-OMat, first guess at the structure, which DFT may not use (9 atoms): 6 s on 4 vCPUs (AMD EPYC).", "r²SCAN+U+rVV10 single point, 7 runs: from 10 s (9 atoms, 4×4×4 k-mesh, light settings) to 39 s (9 atoms, 6×6×6 k-mesh, spin-polarised) on 4 vCPUs (Intel Xeon), summing to 2.5 min.", "r²SCAN+U+rVV10 single point, 5 runs (18 atoms, spin-polarised): from 6 s to 15 s (both of those: 32 k-points, light settings) on 16 vCPUs (Intel Xeon), summing to 54 s.", "r²SCAN+U+rVV10 relaxation, 2 runs (spin-polarised): 12 s (18 atoms, 32 k-points, 5 steps) and 20 s (9 atoms, 4×4×4 k-mesh, 6 steps) on 16 vCPUs (Intel Xeon).", "r²SCAN+U+rVV10 single point with band energies, 3 runs (18 atoms, spin-polarised): from 12 s (18 k-points, bands at 10 k-points) to 46 s (108 k-points, bands at 31 k-points) on 16 vCPUs (Intel Xeon), summing to 95 s.", "r²SCAN+U+rVV10+SOC single point with band energies, 2 runs (18 atoms, 18 k-points): 25 s (with a search for the band edges over many further k-points) and 38 s (bands at 10 k-points) on 16 vCPUs (Intel Xeon).", "Together these used 75 vCPU-minutes."]}}